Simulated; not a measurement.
{"formula": "CaY2Cu2", "space_group": "P4/mbm", "property": "Bader charges", "method": {"name": "r²SCAN, with Bader's analysis of the density", "program": "our DFT code", "known_error": "In our tests on over 100 crystals, our DFT code's and VASP's mean charges of an element differed by 0.01 e in the median, and by about 0.3 e at most, in perchlorates, where our DFT code's match a calculation with all the electrons."}, "notes": ["A Bader charge is not an oxidation state: in a salt it's usually smaller, and in an alloy it also counts how the atoms share the space.", "Our own script averages the atoms' charges, and gives any maximum of the density on a bond between two like atoms of a non-metal or metalloid to those atoms.", "Electrons between the atoms, as in an electride, count as an atom's unless the density has a maximum there."], "values": {"mean_charges_e": {"Ca": 1.08, "Y": 1.29, "Cu": -1.83}, "mean_basin_volumes_Å3": {"Ca": 17.6, "Y": 21.1, "Cu": 30.7}}, "structure": {"cell": {"a": 7.938, "c": 3.852}, "sites": [["Ca", "2a", 0, 0, 0], ["Y", "4h", 0.1576, 0.6576, 0.5], ["Cu", "4g", 0.3804, 0.8804, 0]], "relaxed_in": "r²SCAN", "starting_structure": "a calculated one from the Alexandria database"}, "ground_state": {"method": "r²SCAN", "program": "our DFT code", "energy_above_hull_meV_per_atom": 102, "magnetic_order": "none"}, "run_times": {"this_property": ["Our DFT code, r²SCAN single point with Bader charges (10 atoms, 400 k-points): 44 s on 4 vCPUs (Intel Xeon)."]}}